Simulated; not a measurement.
{"formula": "Pd14PtAg", "space_group": "Amm2", "property": "plasma frequency and Fermi velocity", "method": {"name": "r²SCAN", "program": "The DFT code and BoltzTraP2 26.3.1", "known_error": "In our tests on 28 metals, its plasma frequencies missed the measured ones by 13% in the median and were mostly too high, most of all in the magnets Fe and FeSn, at 1.7 and 2.6 times the measured."}, "notes": ["BoltzTraP2 interpolated the bands from 7436 irreducible k-points. The sums over the Fermi surface are at 300 K, without spin–orbit coupling. The plasma frequency is Drude's, unscreened. All electrons are taken to have one mean free path λ, which isn't calculated. Correlations that make electrons heavier are left out.", "These are the figures of the magnetic order that is given, and can change much with that order.", "The remaining notes are on the crystal's structure and ground state.", "The magnetic orders were compared without spin–orbit coupling, which is strong on Pt, and can change which is lowest."], "caution": "The crystal's structure or ground state is in some doubt; see the notes after the results.", "values": {"plasma_frequency_eV": 4.69, "rms_fermi_velocity_1e5_m_per_s": 3.24, "resistivity_times_mean_free_path_1e-16_ohm_m2": 9.33, "lowest_plasma_frequency_eV": 4.26, "highest_plasma_frequency_eV": 4.98, "resistivity_times_mean_free_path_along_best_axis_1e-16_ohm_m2": 8.59, "resistivity_times_mean_free_path_along_worst_axis_1e-16_ohm_m2": 10.7, "spin_polarisation_of_current_percent": 20}, "structure": {"cell": {"a": 9.114, "b": 5.546, "c": 9.582}, "sites": [["Pd", "2a", 0, 0, 0], ["Pd", "2a", 0, 0, 0.5005], ["Pd", "4c", 0.2473, 0, 0.1666], ["Pd", "4c", 0.2511, 0, 0.6673], ["Pd", "4d", 0, 0.2502, 0.2501], ["Pd", "4e", 0.5, 0.2492, 0.0838], ["Pd", "8f", 0.2493, 0.2488, 0.9171], ["Pt", "2b", 0.5, 0, 0.8332], ["Ag", "2b", 0.5, 0, 0.3337]], "relaxed_in": "r²SCAN", "starting_structure": "a calculated one from the Alexandria database"}, "ground_state": {"method": "r²SCAN", "program": "dft", "energy_above_hull_meV_per_atom": 25, "magnetic_order": "ferromagnetic"}, "notes_on_the_results": {"notes": ["The plasma frequency is 4.98 eV along c, 4.80 along b and 4.26 along a, with a root mean square of 4.69.", "The resistivity times λ is 8.59 × 10⁻¹⁶ Ω m² along c, 8.94 along b and 10.7 along a, with a harmonic mean of 9.33.", "The mean plasma frequency is 3.63 eV for the majority spin and 2.97 eV for the minority spin, which add in squares. In these sums the two spins have 0.20 and 1.02 states per eV and atom, with root-mean-square velocities of 6.18 and 2.24 × 10⁵ m/s. With one relaxation time, the current's spin polarisation is 20%, in favour of the majority spin.", "The remaining notes are on the crystal's structure and ground state.", "DFT often gives a metal weak moments that the real one lacks, so this one's may not be real."]}, "run_times": {"this_property": ["r²SCAN single point with band energies, 60 runs (16 atoms, 1,008 k-points, spin-polarised): from 73 s (bands at 72 k-points) to 6.0 min (bands at 248 k-points) on 16 vCPUs, summing to 3.6 h.", "BoltzTraP2, band interpolation and Boltzmann transport, 5 runs (16 atoms, 48 bands): from 26 s (72 irreducible k-points) to 78 s (2,712 irreducible k-points) on 4 vCPUs (Intel Xeon), summing to 3.6 min.", "BoltzTraP2, band interpolation and Boltzmann transport (16 atoms, 48 bands, 7,436 irreducible k-points): 3.9 min on 32 vCPUs (AMD EPYC).", "Together these used 60 vCPU-hours."]}}